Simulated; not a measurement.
{"material": "amorphous SiO₂/largely crystalline HfO₂ with an oxide layer of 75% Ce and 25% Sc", "family": "dipole layers between amorphous silica and largely crystalline hafnia", "design": {"dopant": "Ce", "codopant": "Sc", "share": 25}, "added_cations_1e14_per_cm2": {"Ce": 5.44, "Sc": 1.81}, "method": "Learned potentials made this structure. NEP89 quenched the two films, and PET-MAD relaxed them, and then, with every mass set to 25 u, melted the middle of the stack at 5000 K, held it at 3200 K for 4.5 ps, cooled it to 1400 K in 9 ps and then to 100 K, and relaxed it. r²SCAN at 500 eV (PAW, Γ point, dipole correction) then relaxed it for up to 12 steps, towards 0.12 eV/Å. Atoms tagged 0 stayed where the potentials put them, and those tagged 2 moved as one body. The undoped stacks' and crystalline oxides' values were calculated beforehand in the DFT code, with the same PAW files. A threshold shift is the vacuum step of a blank, which is the same stack with a layer of HfO₂, less this stack's.", "check_against_measurements": "This method missed its check: for six elements, differences between mean shifts were 0.32 V off, where 0.25 was allowed and predicting no change gives 0.44. That supports a large change's direction, and not its size. The other quantities are unchecked. No measured shift was compared for Ce. Measured with Sc alone, in other stacks: −0.05 V for a whole film of its oxide, with fixed charge taken out (Adachi et al., ECS Transactions 11(4), 157, 2007).", "limits": "There is no silicon channel, gate metal or fixed charge, and the layer was put at the interface by hand. The potentials have no explicit long-range electrostatics. PET-MAD's energies favour large dipoles more than r²SCAN's do, so it probably exaggerates differences between layers. The slab's free faces can set its gap. The melt's height is fixed by an assumed volume for each oxide, which the added thickness mostly repeats.", "note": "This is one small glass. Its step scatters from glass to glass by 0.6 to 1.2 V, depending on the layer, so only the mean of many is a prediction. A state's shares are as the DFT code divides it among the atoms, and another division would give other shares.", "zero_of_the_shifts": "The blank only adds HfO₂ to HfO₂, which should shift nothing, yet its vacuum step lies 0.26 ± 0.05 V from that of the stack with no layer, for an unknown cause. So the zero of these shifts is unsure by about that much, and those from the blank were mostly more negative than the measured ones.", "threshold_shift_of_all_cells_V": {"mean": -0.376, "standard_error": 0.057, "cells": 125, "mean_from_the_stack_with_no_layer": -0.111}, "r2SCAN": {"vacuum_step_hafnia_less_silica_eV": -1.117, "slab_gap_eV": 1.141, "highest_filled_state_shares": {"Si": 0.0, "O": 0.94, "Hf": 0.03, "Ce": 0.02, "Sc": 0.01}, "lowest_empty_state_shares": {"Si": 0.0, "O": 0.03, "Hf": 0.0, "Ce": 0.96, "Sc": 0.0}, "threshold_shift_V": -0.677, "largest_force_left_eV_per_angstrom": 0.298, "dopants": {"Ce": {"effective_coordination_number": 4.24, "oxygen_bond_angstrom": 2.172, "share_of_its_oxygens_on_Si": 0.45, "share_of_its_oxygens_on_Hf": 0.36}, "Sc": {"effective_coordination_number": 4.86, "oxygen_bond_angstrom": 2.069, "share_of_its_oxygens_on_Si": 0.0, "share_of_its_oxygens_on_Hf": 0.8}}, "Si_O_Si_bridges": 42, "oxygens_on_one_Si": 12, "O_O_bonds": 0}, "structure_from_the_learned_potentials": {"cell_angstrom": [10.5, 10.5, 29.0], "elements": "Si O O Si O O Si O O O O O O O O O O O Si Si O Si O O O O Si Si O O Si O O Si Si O Si O Si Si O O O O Si Si O O O O O O O Si Si O O O Si Si Si O O Si O O O Si O O O Si O O O O Hf O O O O Hf O O O O Hf O O O O O O Hf O Hf O O Hf O O O O Hf Hf Hf Hf Hf O Hf Hf Hf Hf O Hf Hf Hf O Hf O O O O Hf O Hf O O O O O O O O O O Hf O O Hf O Hf O O O Ce O O O O Sc O Ce Ce O O O O Ce Sc Ce O Ce O O O O", "tags": "00100110100011011001000010011011101100100111100001101101110010010111010111121121111211222212122221221222112121112122112211122111221212221122211211111111111111111111111", "positions_angstrom": [[9.808, 4.388, 5.902], [6.827, 3.411, 7.695], [4.038, 5.559, 13.105], [0.954, 9.727, 6.349], [6.502, 7.398, 5.353], [5.0, 6.776, 9.708], [2.964, 4.524, 9.159], [2.878, 5.903, 8.258], [8.442, 7.519, 9.715], [0.759, 0.532, 5.363], [5.803, 4.938, 5.905], [9.678, 7.114, 7.357], [5.344, 6.953, 15.319], [5.697, 1.722, 9.509], [9.866, 4.404, 7.516], [2.989, 8.327, 9.13], [0.239, 1.181, 11.378], [4.779, 7.23, 7.19], [6.358, 0.833, 6.337], [10.078, 10.396, 10.678], [8.28, 4.0, 5.507], [10.03, 7.358, 5.794], [0.396, 3.266, 5.409], [7.738, 0.859, 7.236], [8.078, 5.398, 11.305], [0.888, 8.255, 5.668], [6.811, 3.658, 6.099], [9.162, 6.488, 10.755], [2.914, 9.317, 11.631], [4.859, 0.7, 7.053], [10.38, 4.315, 9.041], [0.14, 0.949, 15.384], [5.256, 8.011, 12.413], [3.263, 0.778, 7.487], [5.795, 3.219, 8.933], [3.354, 4.784, 10.71], [3.914, 7.117, 8.533], [10.159, 9.804, 7.371], [8.059, 3.779, 10.912], [6.037, 6.415, 6.548], [4.265, 3.652, 8.514], [1.742, 6.802, 14.771], [6.51, 3.928, 10.247], [1.454, 3.858, 9.071], [4.493, 9.342, 11.993], [0.844, 1.93, 6.214], [7.196, 6.24, 7.707], [6.655, 10.052, 5.356], [10.175, 5.834, 5.227], [2.135, 0.973, 13.58], [10.305, 5.722, 9.894], [2.39, 1.992, 6.777], [0.709, 9.316, 10.184], [4.464, 1.005, 10.272], [7.415, 8.677, 5.75], [0.518, 4.469, 15.91], [9.22, 3.447, 9.806], [3.285, 0.882, 9.129], [9.21, 0.554, 7.883], [8.287, 7.394, 8.125], [3.672, 1.289, 13.264], [6.299, 2.237, 5.492], [8.869, 8.301, 5.106], [2.079, 8.502, 10.492], [10.222, 1.77, 7.414], [4.143, 7.927, 18.514], [8.265, 2.858, 12.186], [9.264, 8.609, 12.897], [7.6, 8.695, 7.392], [9.111, 0.367, 9.46], [2.43, 9.941, 7.017], [3.809, 2.887, 15.943], [6.472, 7.725, 19.735], [8.889, 6.407, 15.418], [2.931, 2.63, 19.619], [6.332, 9.012, 23.883], [4.519, 1.484, 19.735], [2.811, 5.771, 20.228], [2.834, 9.014, 23.885], [2.395, 2.215, 16.367], [0.054, 8.591, 16.645], [2.896, 9.494, 18.34], [3.02, 9.021, 16.352], [4.579, 6.609, 21.88], [7.794, 2.405, 17.824], [7.698, 5.5, 18.055], [4.577, 2.611, 23.457], [9.831, 6.573, 23.842], [1.081, 9.334, 22.072], [2.831, 3.76, 23.894], [6.203, 2.611, 19.711], [6.328, 1.318, 23.828], [6.312, 5.209, 20.229], [2.831, 10.449, 22.351], [1.073, 1.363, 21.872], [6.333, 10.449, 22.355], [4.577, 1.358, 21.871], [4.636, 0.079, 18.276], [9.832, 10.453, 22.358], [9.832, 9.016, 23.889], [8.167, 10.221, 18.334], [4.582, 9.332, 22.066], [8.081, 1.362, 21.875], [4.583, 7.865, 23.461], [1.24, 1.579, 19.702], [7.349, 2.382, 15.892], [1.078, 2.611, 23.462], [0.227, 6.436, 16.039], [6.326, 3.76, 23.884], [8.076, 6.429, 19.769], [7.941, 1.263, 19.605], [0.432, 2.667, 16.546], [8.084, 7.865, 23.462], [6.383, 0.116, 20.221], [6.329, 5.2, 22.36], [2.83, 5.2, 22.367], [6.249, 4.004, 18.196], [9.054, 9.745, 11.754], [1.082, 7.867, 23.466], [9.829, 1.321, 23.832], [0.136, 2.702, 18.514], [0.087, 8.961, 13.724], [7.899, 8.544, 13.739], [9.831, 5.203, 22.368], [8.084, 6.611, 21.879], [0.992, 6.543, 19.648], [9.86, 0.416, 20.148], [6.732, 0.563, 15.32], [8.082, 4.085, 22.074], [8.085, 9.334, 22.069], [9.853, 5.4, 20.263], [2.831, 6.572, 23.838], [1.398, 6.258, 17.723], [2.827, 1.318, 23.822], [1.08, 4.087, 22.08], [6.334, 6.57, 23.832], [10.09, 9.409, 18.397], [1.371, 8.491, 19.324], [4.576, 4.082, 22.069], [8.079, 2.614, 23.461], [9.828, 3.762, 23.894], [4.699, 6.479, 19.755], [2.86, 0.114, 20.219], [1.077, 6.614, 21.884], [3.561, 4.476, 15.704], [10.219, 2.149, 13.173], [1.206, 0.259, 18.079], [5.142, 10.1, 10.72], [4.79, 5.391, 18.054], [6.671, 4.25, 16.084], [6.272, 9.248, 18.488], [3.961, 1.731, 11.676], [5.264, 5.893, 11.557], [1.944, 5.614, 12.725], [9.66, 7.221, 12.088], [9.488, 7.699, 19.191], [4.284, 2.244, 14.454], [1.848, 7.078, 11.209], [1.379, 9.835, 15.138], [7.185, 6.247, 16.205], [6.21, 9.12, 14.868], [0.748, 3.903, 12.786], [3.577, 6.465, 16.311], [6.847, 8.363, 16.786], [4.546, 10.335, 13.339], [9.095, 2.757, 15.174], [4.971, 2.646, 17.095]]}, "structure_after_r2SCAN": {"cell_angstrom": [10.5, 10.5, 29.0], "elements": "Si O O Si O O Si O O O O O O O O O O O Si Si O Si O O O O Si Si O O Si O O Si Si O Si O Si Si O O O O Si Si O O O O O O O Si Si O O O Si Si Si O O Si O O O Si O O O Si O O O O Hf O O O O Hf O O O O Hf O O O O O O Hf O Hf O O Hf O O O O Hf Hf Hf Hf Hf O Hf Hf Hf Hf O Hf Hf Hf O Hf O O O O Hf O Hf O O O O O O O O O O Hf O O Hf O Hf O O O Ce O O O O Sc O Ce Ce O O O O Ce Sc Ce O Ce O O O O", "tags": "00100110100011011001000010011011101100100111100001101101110010010111010111121121111211222212122221221222112121112122112211122111221212221122211211111111111111111111111", "positions_angstrom": [[9.808, 4.388, 5.902], [6.827, 3.411, 7.695], [3.99, 5.52, 13.066], [0.954, 9.727, 6.349], [6.502, 7.398, 5.353], [4.964, 6.742, 9.731], [2.967, 4.512, 9.137], [2.878, 5.903, 8.258], [8.444, 7.476, 9.72], [0.759, 0.532, 5.363], [5.803, 4.938, 5.905], [9.678, 7.114, 7.357], [5.861, 6.742, 14.722], [5.753, 1.711, 9.448], [9.866, 4.404, 7.516], [3.049, 8.395, 9.025], [0.497, 1.094, 10.94], [4.779, 7.23, 7.19], [6.358, 0.833, 6.337], [10.149, 10.306, 10.5], [8.28, 4.0, 5.507], [10.03, 7.358, 5.794], [0.396, 3.266, 5.409], [7.738, 0.859, 7.236], [8.149, 5.362, 11.313], [0.888, 8.255, 5.668], [6.811, 3.658, 6.099], [9.214, 6.442, 10.716], [2.799, 9.33, 11.514], [4.859, 0.7, 7.053], [10.396, 4.26, 9.024], [0.354, 0.669, 15.358], [5.134, 8.012, 12.348], [3.263, 0.778, 7.487], [5.806, 3.232, 8.93], [3.368, 4.726, 10.695], [3.914, 7.117, 8.533], [10.159, 9.804, 7.371], [8.078, 3.74, 10.924], [6.037, 6.415, 6.548], [4.265, 3.652, 8.514], [1.913, 6.55, 14.445], [6.528, 3.928, 10.251], [1.472, 3.82, 9.038], [4.377, 9.326, 11.89], [0.844, 1.93, 6.214], [7.196, 6.24, 7.707], [6.655, 10.052, 5.356], [10.175, 5.834, 5.227], [2.179, 1.234, 13.396], [10.344, 5.669, 9.862], [2.39, 1.992, 6.777], [0.646, 9.136, 9.969], [4.519, 1.014, 10.206], [7.415, 8.677, 5.75], [0.682, 4.328, 16.024], [9.235, 3.401, 9.809], [3.298, 0.909, 9.121], [9.21, 0.554, 7.883], [8.287, 7.394, 8.125], [3.762, 1.336, 13.153], [6.299, 2.237, 5.492], [8.869, 8.301, 5.106], [2.073, 8.47, 10.329], [10.222, 1.77, 7.414], [4.846, 7.771, 18.145], [8.274, 2.796, 12.181], [9.447, 8.566, 12.809], [7.6, 8.695, 7.392], [9.03, 0.281, 9.435], [2.43, 9.941, 7.017], [4.038, 2.72, 15.893], [7.27, 7.439, 19.209], [9.35, 6.324, 14.957], [3.533, 2.369, 19.146], [7.086, 8.752, 23.33], [5.229, 1.307, 19.113], [3.578, 5.473, 19.673], [3.588, 8.754, 23.332], [2.595, 2.119, 16.336], [0.691, 8.41, 16.213], [3.576, 9.244, 17.864], [3.649, 8.762, 15.844], [5.333, 6.349, 21.327], [8.346, 2.144, 17.057], [8.394, 5.209, 17.439], [5.331, 2.351, 22.904], [10.584, 6.313, 23.288], [1.835, 9.074, 21.518], [3.584, 3.5, 23.341], [6.99, 2.368, 19.128], [7.082, 1.058, 23.274], [7.043, 4.92, 19.648], [3.585, 10.189, 21.798], [1.827, 1.103, 21.319], [7.087, 10.189, 21.802], [5.33, 1.098, 21.318], [5.313, -0.143, 17.686], [10.586, 10.193, 21.804], [10.586, 8.756, 23.336], [8.874, 9.995, 17.835], [5.336, 9.072, 21.512], [8.835, 1.102, 21.322], [5.336, 7.605, 22.908], [1.927, 1.285, 19.227], [7.806, 2.252, 15.152], [1.832, 2.351, 22.908], [0.557, 6.3, 15.869], [7.079, 3.5, 23.331], [8.813, 6.085, 19.189], [8.736, 1.112, 19.005], [0.572, 2.451, 16.371], [8.837, 7.605, 22.909], [7.101, -0.075, 19.67], [7.083, 4.94, 21.807], [3.583, 4.94, 21.814], [6.898, 3.797, 17.64], [9.254, 9.815, 11.757], [1.835, 7.607, 22.913], [10.583, 1.06, 23.279], [0.232, 2.163, 18.364], [0.308, 8.955, 13.555], [8.028, 8.386, 13.501], [10.585, 4.943, 21.815], [8.838, 6.351, 21.326], [1.774, 6.263, 19.143], [10.596, -0.04, 19.696], [7.087, 0.484, 14.644], [8.835, 3.825, 21.521], [8.839, 9.074, 21.516], [10.618, 5.134, 19.714], [3.585, 6.312, 23.285], [2.261, 6.146, 17.214], [3.581, 1.058, 23.269], [1.834, 3.826, 21.526], [7.088, 6.309, 23.279], [10.76, 9.138, 18.034], [2.034, 8.232, 18.906], [5.33, 3.822, 21.516], [8.833, 2.354, 22.908], [10.582, 3.502, 23.341], [5.448, 6.246, 19.211], [3.59, -0.119, 19.659], [1.831, 6.354, 21.331], [3.835, 4.267, 15.555], [10.478, 1.916, 12.813], [1.86, -0.045, 17.605], [5.105, 10.074, 10.66], [5.572, 5.322, 17.434], [7.041, 4.02, 15.51], [6.949, 9.045, 18.096], [4.116, 1.794, 11.608], [5.285, 5.872, 11.608], [1.86, 5.526, 12.45], [9.849, 7.206, 11.959], [10.21, 7.235, 18.339], [4.48, 2.079, 14.403], [1.969, 7.017, 10.971], [1.749, 9.76, 14.874], [7.607, 6.131, 15.688], [6.303, 9.026, 14.589], [0.774, 3.787, 12.453], [4.023, 6.296, 15.767], [7.252, 8.177, 16.312], [4.388, 10.284, 13.247], [9.637, 2.686, 14.665], [5.256, 2.488, 16.999]]}, "run_times": ["melt and quench of 2 cells with the learned potential PET-MAD, 64 runs (167 atoms): 2,553 to 7,236 s each on 4 vCPUs (AMD EPYC, Intel Xeon).", "r²SCAN relaxation, 128 runs (167 atoms): 514 to 8,829 s each on 16 vCPUs (AMD EPYC, Intel Xeon).", "HSE06 single point, 4 runs (167 atoms): 463 to 1,348 s each on 16 vCPUs (AMD EPYC, Intel Xeon)."]}